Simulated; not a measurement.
{"formula": "RbKC2", "space_group": "Pnma", "property": "orbital make-up of the electronic states", "method": {"name": "r²SCAN, with Löwdin's projections of the states", "program": "our DFT code", "known_error": "In our tests on 61 crystals, our DFT code and VASP agreed within 0.05 eV on a centre and 1 point on a share nine times in ten, but another choice of orbitals often changes a share by 10 to 60% of itself, and typically moves a centre by 0.1 eV, or by 0.3 for an early metal's d and 0.7 for a metal's p."}, "notes": ["Our DFT code projects the states on free atoms' orbitals, made orthogonal by Löwdin's method, and our own script averages over energy, so counts and shares are approximate.", "A shell's centre is the mean energy of the middle 80% of its filled states, over all its element's atoms, and its marks are the means around their 10% and 90% points. Its count includes its share of the bonds, so a formally empty shell has one too.", "Energies are from the valence-band top, and states are counted down to −17 eV. A shell may have gaps between its marks, so its centre is a mean and needn't be a level. Weight in a distant band can pull a mark far out, and the centre too.", "The shares of the highest filled and the lowest empty state are means over any states that are degenerate with them. Those within 0.3 eV can differ, since a flatter band nearby can outweigh that state.", "These states are calculated without spin–orbit coupling, which would split Rb 4p.", "The remaining notes are on the crystal's structure and ground state.", "The gap in r²SCAN is typically 20 to 30% too narrow, by our tests."], "caution": "Some of these results are doubtful; see the notes after them.", "values": {"filled_shells": {"Rb 4p": {"electrons_per_atom": 6.0, "centre_eV": -10.55, "lower_mark_eV": -10.7, "upper_mark_eV": -10.4}, "K 3p": {"electrons_per_atom": 6.0, "centre_eV": -12.87, "lower_mark_eV": -13.1, "upper_mark_eV": -12.4}, "C 2p": {"electrons_per_atom": 3.3, "centre_eV": -1.14, "lower_mark_eV": -6.4, "upper_mark_eV": -0.2}}, "shares_within_0.3_eV_of_the_valence_band_top_percent": {"C 2p": 69, "the rest": 31}, "shares_within_0.3_eV_of_the_conduction_band_bottom_percent": {"C 2p": 43, "the rest": 57}, "shares_of_the_highest_filled_state_percent": {"C 2p": 69, "the rest": 31}, "shares_of_the_lowest_empty_state_percent": {"C 2p": 41, "the rest": 59}}, "structure": {"cell": {"a": 7.84, "b": 5.776, "c": 8.954}, "sites": [["Rb", "4c", 0.0257, 0.25, 0.1787], ["K", "4c", 0.1393, 0.25, 0.5902], ["C", "8d", 0.2367, 0.6411, 0.3967]], "relaxed_in": "r²SCAN", "starting_structure": "a calculated one from the Materials Cloud three-dimensional crystals database, as copied in the data set Massive Atomic Diversity"}, "ground_state": {"method": "r²SCAN", "program": "our DFT code", "energy_above_hull_meV_per_atom": 186, "magnetic_order": "none"}, "notes_on_the_results": {"notes": ["The highest energy at which Rb 4p holds most of the states is −10.36 eV, and the next band begins 7.15 eV above that. The highest energy at which K 3p holds most of the states is −12.76 eV, and the next band begins 0.50 eV above that.", "The rest of the states lies in shells that aren't named, such as most elements' outer s, or in no orbital, as between the atoms. At the conduction-band bottom it is so large that the named shells are a poor description. Most metals' empty p shells aren't projected on, so their neighbours' counts and shares take in part of that weight."]}, "run_times": {"this_property": ["Our DFT code, r²SCAN single point with density of states (16 atoms, 60 k-points, 490-point k-mesh for the density of states): 18 s on 16 vCPUs (AMD EPYC)."]}}